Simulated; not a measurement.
{"formula": "RhSbP", "space_group": "P2_1/c", "property": "point defect", "of": {"defect": "Sb vacancy"}, "method": {"name": "r²SCAN supercell at one k-point, searched from several starting structures in PBEsol, corrected for its size, and set against HSE06's band edges", "program": "VASP 6.6.1, with our DFT code for the band edges and the permittivity, and pydefect 0.10.1 for the correction"}, "notes": ["Charges from +3 to −3 were calculated, in a supercell of 72 atoms whose images lie 11.5 Å apart. There, at one mean-value k-point, away from Γ, VASP relaxed 24 defect structures with PBEsol, and then, with r²SCAN, the best at each charge that the defect held. A relaxation stops, often at its first step in the second functional, once it is predicted to gain under 4 meV more in the first or 8 meV in the second, and that gain is counted. One that runs out of steps may have up to 50 meV left. The size correction (after Kumagai and Oba) uses a static permittivity of 30 to 32 by axis."], "caution": "Some of these results are doubtful; see the notes after them.", "structure": {"cell": {"a": 6.239, "b": 6.199, "c": 6.256, "beta": 113.52}, "sites": [["Rh", "4e", 0.2058, 0.0158, 0.2032], ["Sb", "4e", 0.3421, 0.6237, 0.1402], ["P", "4e", 0.1488, 0.1364, 0.8273]], "relaxed_in": "r²SCAN", "starting_structure": "a calculated one from the Alexandria database"}, "values": {"host_band_gap_eV": 0.73, "stable_charges": [0, -1], "further_charges_may_be_stable": true, "transition_levels": [{"charges": "0/-1", "above_valence_band_eV": 0.54, "below_conduction_band_eV": 0.19}], "formation_energy_with_fermi_level_at_valence_band_top_eV": {"+3": 3.13, "0": 2.94, "-1": 3.48}, "formation_energy_with_fermi_level_in_mid_gap_eV": 2.94, "growth_for_these_energies": {"favours_the_defect": "most", "chemical_potentials_from_elements_at_0_K_eV": {"Sb": -0.29}, "in_equilibrium_with": ["solid RhP₂ from the Materials Project", "solid Rh₂P from the Materials Project"]}, "opposite_growth": {"chemical_potentials_from_elements_at_0_K_eV": {"Sb": -0.24}, "in_equilibrium_with": ["solid RhP₂ from the Materials Project", "solid RhSb₃ from the Materials Project"], "adds_to_formation_energy_eV": 0.06}, "unpaired_electrons": {"0": 1, "-1": null}, "capture_of_a_carrier": {"charge_before": -1, "captures": "hole", "zero_phonon_line_eV": 0.54, "relaxation_energy_eV": 0.06, "mean_phonon_energy_meV": null, "huang_rhys_factor": null, "classical_barrier_to_nonradiative_capture_eV": null, "emission_peak_if_radiative_eV": 0.48, "emission_width_at_300_K_eV": 0.13}}, "ground_state": {"method": "r²SCAN", "program": "our DFT code", "energy_above_hull_meV_per_atom": 0, "magnetic_order": "none"}, "notes_on_the_results": {"notes": ["Aligned by the mean electrostatic potential, HSE06's valence-band top lies 0.20 eV below r²SCAN's, and its conduction-band bottom 0.03 eV below r²SCAN's, whose gap is 0.56 eV with the supercell's settings. These values leave out spin–orbit coupling, which narrows the ground state's gap by 0.04 eV. Unless it is said below, a deep level stays put while those edges move, so its depth changes by that edge's shift.", "No positive state was found to be stable in the gap (though the crossing (+3/0) lies only 0.06 eV inside the valence band).", "At a charge of 0, with one unpaired electron and 44% of the atoms' spin on two Rh, its nearest P (at first 2.56 Å away) moves about 0.3 Å outwards, and its 3 nearest Rh (at first 2.66 Å away) move about 0.1 Å outwards. At a charge of −1, its nearest P (at first 2.56 Å away) moves about 0.25 Å outwards, and its 3 nearest Rh (at first 2.66 Å away) move about 0.1 Å outwards.", "At a charge of −1 the defect can capture a hole from the valence-band top, which frees 0.54 eV. The atoms then move, by 0.9 amu^½ Å in mass-weighted distance, and give 0.06 eV to phonons, so the emission peaks at 0.48 eV. They relax too little within the cell for the phonons' energy to be told from noise, but by a classical estimate the band is 0.13 eV wide at half its height at 300 K. As it came, that energy is 31 meV, for a Huang–Rhys factor of 1.8, which is only for information. The two states' parabolas cross 1.0 eV up, which is the classical barrier to capture without light. Any error in HSE06's gap passes into these energies. With so little relaxation the barrier can't be told from noise either. In our tests in GaN, this method's emission peaks were 0.15 to 0.9 eV too low.", "The spin isn't settled, since with two unpaired electrons the charge of −1 lies only about 0.01 eV higher than with none.", "These further numbers aren't settled. States at a charge of +2, +1 and −2 aren't counted, since a carrier is too loosely held for this method to be trusted on its energy. If they are counted, then by r²SCAN's own states, at +3, +2, +1, 0, −1, −2 and −3, (+2/+1) lies 0.04 eV above the valence-band top, (+1/0) lies 0.10 eV above the valence-band top and (−1/−2) lies 0.11 eV below the conduction-band bottom. A carrier in a wide orbital is counted from its band edge there, and moves with it from r²SCAN to HSE06. The energy of so spread an electron depends on the cell. At its one k-point, the perfect crystal's lowest empty level lies 0.08 eV above the conduction-band bottom. The energy of so spread a hole depends on the cell. At its one k-point, the perfect crystal's highest filled level lies 0.10 eV below the valence-band top.", "At a charge of +3, where it isn't stable, the last carriers may be the band's own, which only so small a cell holds near the defect. Each charge's spin was chosen at a k-point that splits degenerate levels, and in PBEsol unless another came close there, so a higher one may be the true one.", "The remaining notes are on the crystal's structure and ground state.", "Without spin–orbit coupling, a narrow gap in r²SCAN of a compound of Sb, Te, Hg or Tl can be too wide as well as too narrow."], "on_the_method": {"known_error": "This sort of defect wasn't checked systematically, but donors' levels deeper than 0.1 eV were 0.4 eV from measured ones on average, and anion vacancies' 0.6 eV; formation energies were 0.5 eV off for Schottky and Frenkel pairs, nearly all in halides, and a like calculation of neutral oxygen vacancies was 0.8 eV off."}}, "run_times": {"this_property": ["Our DFT code, r²SCAN single point (12 atoms, 48 k-points): 12 s on 4 vCPUs (AMD EPYC).", "Our DFT code, HSE06 single point with band energies (12 atoms, 72 k-points, bands at 8 k-points): 3.5 min on 16 vCPUs (AMD EPYC).", "Our DFT code, r²SCAN single point with band energies (12 atoms, 96 k-points, bands at 4 k-points): 10 s on 4 vCPUs (AMD EPYC).", "Our DFT code, r²SCAN DFPT Γ-point phonons, permittivity and Born charges with their ground state (12 atoms, 180 k-points, 900-point k-mesh for the density and further k-points of its own for the field's response): 3.4 min on 16 vCPUs (AMD EPYC).", "pydefect, finite-size charge corrections, 32 runs: 2 to 3 s each on 4 vCPUs (AMD EPYC), summing to 76 s.", "Its runs, timed or not, include those on the perfect crystal, and any on an element, but not those behind its hull of competing phases."]}}